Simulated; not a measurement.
{"material": "amorphous La₀.₈Si₀.₂O₁.₆ on monolayer WS₂", "family": "amorphous insulators on monolayer channels", "design": {"channel": "WS2", "host": "La", "guest": "Si", "share": 0.2, "nitrogen": 0}, "what": "one periodic stack of amorphous La₀.₈Si₀.₂O₁.₆ and monolayer WS₂, with two interfaces", "formula": "La32W12H8O68S24Si8", "method": "A stack is periodic, with one perfect trigonal prismatic sheet of 12 formula units between the two faces of a film of the insulator. The film was melted and quenched alone by the learned potential PET-MAD, with every mass set to 25 u, and four hydrogens on each face, which extra anions balance (two H₂O in an oxide). Restraints kept it within 21 Å, the anions apart, and each hydrogen on an anion near its face. That potential, with D3's dispersion, laid the sheet on the film and set the stack's height. Then r²SCAN+rVV10 relaxed its atoms for up to about eight steps at Γ, and r²SCAN at one other k-point lined up the sheet and the film's middle by the potentials at their atoms. The insulator's edges are medians over 6 cells of the glass alone, which PET-MAD quenched and r²SCAN relaxed. They are from PBE0 with 1/ε∞ of exact exchange, in one snapshot of PET-MAD's zero-point and 300 K vibrations. The sheet is cut from the 2H crystal, as r²SCAN+rVV10 relaxes that. Its edges are the free sheet's in HSE06, each moved as spin–orbit coupling moves r²SCAN's. The code is our DFT code, but for the crystal, the spin–orbit shifts and the glass's ε∞, which are VASP's.", "check_against_measurements": {"summary": "This method failed its check, against 20 barriers for holes by photoemission on MoS₂ and WS₂ of one or more layers. A change of insulator was 1.31 eV off (root mean square), where 0.5 was allowed and predicting no change gives 1.28. The values were 1.0 eV off, and the worst, one each of TiO₂ and ZnO, 2.5 eV. Three changes of channel on silica were 0.95 eV off, against 0.57. Six conduction edges by internal photoemission were from 0.4 eV too low to 1.4 eV too high. These figures are from before hydrogen was tethered to the anions in the melt. The channel's gap, which the barrier for electrons subtracts, is unchecked, as are the density, the permittivity and the bonds.", "properties": {}}, "caveats": ["The barriers rest on the dipoles of the film's faces, which the potential and the assumed amount of hydrogen set, and the standard errors leave that out. The potential feels no long-range field, and nothing keeps a film unpolarised. So a stack's barriers are for the film's middle, between faces whose own can differ by 2 eV. An insulator that is grown on a sheet may meet it quite differently, and its screening of the sheet's gap isn't included.", "A stack has a gap if r²SCAN gives it over 0.3 eV at its one k-point. The others are averaged in, and the mean is unsound if they are the majority.", "By our own rule, a cell is partly crystallised if its cations' strongest Bragg peak is over half a perfect crystal's. Glassy ones have 0.15 to 0.4 of it, and some lie between.", "The hybrid's gaps of these glasses can miss those of real films by about 2 eV either way. Silica's is 9.9 eV against a measured 8.9 (Afanas'ev and Stesmans, 2000).", "The quick quench leaves defects in some films, such as molecules of water, or silicon with under four anions."], "this_stack": {"electron_barrier_ev": 3.99, "hole_barrier_ev": -0.252, "r2scan_gap_at_one_k_point_ev": 1.017}, "mean_of_all_stacks": {"electron_barrier_ev": 3.402, "hole_barrier_ev": 0.341, "percent_with_a_gap": 100.0}, "partly_crystallised": false, "strongest_bragg_peak_of_the_cations": 0.304, "closest_pair_across_without_hydrogen": {"atoms": "S–O", "angstrom": 2.76}, "hydrogens_on_no_anion": 0, "oxygens_with_two_or_more_hydrogens": 0, "silicons_with_under_four_anions": 0, "quench_ps": 15.3, "structure_from_learned_potential": {"lattice_angstrom": [[10.97, 0.0, 0.0], [-5.485, 9.5, 0.0], [0.0, 0.0, 25.061]], "sites_fractional": [["W", 0.1798, 0.6697, 0.0571], ["S", 0.8441, 0.3382, 0.9941], ["S", 0.8435, 0.3356, 0.1188], ["W", 0.3434, 0.0023, 0.0552], ["S", 0.0139, 0.6711, 0.9971], ["S", 0.0109, 0.6698, 0.1193], ["W", 0.1775, 0.1696, 0.0551], ["S", 0.8444, 0.835, 0.9942], ["S", 0.8429, 0.836, 0.1187], ["W", 0.3451, 0.5039, 0.0545], ["S", 0.0104, 0.1702, 0.994], ["S", 0.0119, 0.1709, 0.1182], ["W", 0.5104, 0.836, 0.0562], ["S", 0.1768, 0.5036, 0.9929], ["S", 0.1788, 0.5008, 0.1168], ["W", 0.5094, 0.3354, 0.055], ["S", 0.1755, 0.0015, 0.9926], ["S", 0.1777, 0.0035, 0.1173], ["W", 0.6769, 0.6693, 0.0558], ["S", 0.3431, 0.3362, 0.9919], ["S", 0.3438, 0.338, 0.117], ["W", 0.8448, 0.0027, 0.0562], ["S", 0.5125, 0.6718, 0.9928], ["S", 0.5103, 0.6691, 0.1176], ["W", 0.6778, 0.1705, 0.056], ["S", 0.3442, 0.8351, 0.9937], ["S", 0.3449, 0.8374, 0.1187], ["W", 0.8433, 0.502, 0.0571], ["S", 0.5117, 0.1696, 0.9926], ["S", 0.5096, 0.1687, 0.1173], ["W", 0.0103, 0.8371, 0.0568], ["S", 0.6773, 0.5024, 0.994], ["S", 0.6747, 0.5015, 0.1179], ["W", 0.0104, 0.3366, 0.0558], ["S", 0.6782, 0.0032, 0.9945], ["S", 0.6776, 0.0033, 0.1183], ["O", 0.3403, 0.3091, 0.752], ["La", 0.827, 0.9757, 0.6474], ["La", 0.521, 0.0554, 0.3537], ["La", 0.9011, 0.3881, 0.6348], ["La", 0.925, 0.8132, 0.8553], ["La", 0.44, 0.5353, 0.5159], ["O", 0.3964, 0.5823, 0.7985], ["O", 0.8567, 0.7778, 0.626], ["O", 0.308, 0.2359, 0.5581], ["La", 0.9484, 0.1908, 0.5056], ["O", 0.3879, 0.0917, 0.2883], ["O", 0.0601, 0.1629, 0.6022], ["O", 0.4405, 0.9077, 0.8145], ["La", 0.3021, 0.3673, 0.8356], ["Si", 0.4657, 0.2948, 0.7245], ["O", 0.1402, 0.8139, 0.8328], ["O", 0.2236, 0.1696, 0.2255], ["O", 0.4947, 0.9517, 0.6208], ["O", 0.0037, 0.8115, 0.2937], ["La", 0.1799, 0.6791, 0.2725], ["La", 0.6487, 0.9426, 0.8659], ["O", 0.6623, 0.3325, 0.3127], ["La", 0.5251, 0.4162, 0.3718], ["O", 0.3674, 0.7081, 0.5427], ["O", 0.0367, 0.4709, 0.2195], ["O", 0.906, 0.8723, 0.7606], ["O", 0.8857, 0.8387, 0.4273], ["La", 0.0691, 0.7936, 0.6636], ["O", 0.7785, 0.6046, 0.2358], ["O", 0.4894, 0.3984, 0.4605], ["La", 0.5536, 0.99, 0.7215], ["La", 0.312, 0.1406, 0.4598], ["O", 0.7841, 0.9804, 0.5597], ["O", 0.5196, 0.2076, 0.4088], ["O", 0.9165, 0.5576, 0.3138], ["O", 0.4162, 0.5273, 0.619], ["O", 0.742, 0.0286, 0.3446], ["La", 0.6358, 0.7015, 0.7654], ["La", 0.2415, 0.6831, 0.7945], ["O", 0.7332, 0.1521, 0.4791], ["O", 0.6671, 0.5655, 0.5424], ["La", 0.5655, 0.9383, 0.5177], ["O", 0.994, 0.6975, 0.4946], ["O", 0.8647, 0.5858, 0.8951], ["O", 0.4802, 0.8771, 0.4243], ["O", 0.7942, 0.5998, 0.7974], ["O", 0.8003, 0.4564, 0.4052], ["O", 0.6136, 0.4459, 0.7337], ["O", 0.7699, 0.2118, 0.8728], ["La", 0.1691, 0.0643, 0.3203], ["Si", 0.81, 0.406, 0.3457], ["La", 0.6483, 0.5327, 0.6275], ["O", 0.8668, 0.5573, 0.6944], ["O", 0.0739, 0.0411, 0.5135], ["Si", 0.3621, 0.7342, 0.3942], ["O", 0.6834, 0.7582, 0.8499], ["O", 0.4755, 0.1135, 0.5175], ["O", 0.1098, 0.6355, 0.6144], ["O", 0.0196, 0.1845, 0.3078], ["O", 0.1819, 0.5027, 0.3137], ["La", 0.3606, 0.7082, 0.6367], ["O", 0.4229, 0.6226, 0.3943], ["La", 0.916, 0.2374, 0.7649], ["La", 0.1921, 0.3763, 0.2442], ["O", 0.6763, 0.3412, 0.6001], ["La", 0.3124, 0.035, 0.814], ["O", 0.4092, 0.3933, 0.2819], ["La", 0.2262, 0.3275, 0.6648], ["Si", 0.0547, 0.0198, 0.7549], ["O", 0.8799, 0.3073, 0.3421], ["O", 0.5994, 0.8084, 0.6913], ["Si", 0.7824, 0.4976, 0.7493], ["Si", 0.8969, 0.1657, 0.3497], ["O", 0.7366, 0.6522, 0.3355], ["La", 0.6888, 0.3783, 0.8623], ["O", 0.2776, 0.2538, 0.3822], ["La", 0.687, 0.3308, 0.4924], ["O", 0.1005, 0.4157, 0.8349], ["O", 0.7247, 0.011, 0.7821], ["O", 0.3271, 0.6295, 0.2186], ["O", 0.3622, 0.7975, 0.3347], ["O", 0.0878, 0.4085, 0.6999], ["La", 0.4461, 0.1316, 0.6047], ["La", 0.4914, 0.2844, 0.2381], ["O", 0.4517, 0.2817, 0.8557], ["O", 0.1746, 0.9913, 0.6049], ["La", 0.182, 0.4028, 0.394], ["O", 0.8846, 0.0033, 0.8883], ["La", 0.847, 0.7978, 0.5212], ["Si", 0.8548, 0.6664, 0.2943], ["O", 0.9302, 0.3782, 0.5448], ["O", 0.7867, 0.1647, 0.6832], ["O", 0.0274, 0.1238, 0.7169], ["O", 0.7907, 0.3684, 0.7757], ["O", 0.1827, 0.412, 0.4871], ["O", 0.9649, 0.1822, 0.4089], ["O", 0.4847, 0.1651, 0.7422], ["Si", 0.1519, 0.1044, 0.57], ["La", 0.1275, 0.5956, 0.5188], ["O", 0.204, 0.6552, 0.4198], ["La", 0.6873, 0.8149, 0.3942], ["O", 0.6318, 0.7666, 0.4822], ["O", 0.1722, 0.9872, 0.7299], ["O", 0.1161, 0.0917, 0.8142], ["O", 0.2111, 0.9599, 0.3924], ["O", 0.4369, 0.2994, 0.6622], ["La", 0.0162, 0.7372, 0.4074], ["O", 0.2898, 0.7874, 0.7146], ["H", 0.8389, 0.6313, 0.205], ["H", 0.9433, 0.4189, 0.2341], ["H", 0.1785, 0.1014, 0.1974], ["H", 0.4248, 0.6755, 0.2275], ["H", 0.9614, 0.0905, 0.9009], ["H", 0.8161, 0.2265, 0.9069], ["H", 0.0404, 0.4013, 0.8652], ["H", 0.9184, 0.594, 0.9267]]}, "structure_after_r2scan": {"lattice_angstrom": [[10.97, 0.0, 0.0], [-5.485, 9.5, 0.0], [0.0, 0.0, 25.061]], "sites_fractional": [["W", 0.1955, 0.6499, 0.0576], ["S", 0.8624, 0.3176, 0.9941], ["S", 0.8607, 0.3156, 0.1192], ["W", 0.3607, 0.9819, 0.0556], ["S", 0.0303, 0.6489, 0.9951], ["S", 0.0275, 0.6505, 0.1197], ["W", 0.1939, 0.1499, 0.0564], ["S", 0.8609, 0.8162, 0.9933], ["S", 0.861, 0.8161, 0.1186], ["W", 0.3619, 0.4838, 0.0562], ["S", 0.0285, 0.1505, 0.9937], ["S", 0.0273, 0.1493, 0.1193], ["W", 0.5273, 0.8158, 0.0568], ["S", 0.1946, 0.4836, 0.9938], ["S", 0.1949, 0.4817, 0.1187], ["W", 0.5265, 0.3152, 0.0559], ["S", 0.1939, 0.9833, 0.993], ["S", 0.1942, 0.9819, 0.1183], ["W", 0.6938, 0.6494, 0.0559], ["S", 0.3602, 0.3164, 0.9933], ["S", 0.3611, 0.3169, 0.1185], ["W", 0.8621, 0.9834, 0.056], ["S", 0.5276, 0.6501, 0.9933], ["S", 0.5282, 0.6496, 0.1193], ["W", 0.6947, 0.15, 0.056], ["S", 0.3607, 0.8148, 0.9936], ["S", 0.3619, 0.8177, 0.1195], ["W", 0.8613, 0.4828, 0.0568], ["S", 0.5277, 0.1491, 0.993], ["S", 0.527, 0.1482, 0.1184], ["W", 0.0276, 0.8158, 0.0558], ["S", 0.6929, 0.4809, 0.9941], ["S", 0.6926, 0.4815, 0.1185], ["W", 0.028, 0.3161, 0.0566], ["S", 0.6946, 0.9827, 0.9943], ["S", 0.6953, 0.9835, 0.1189], ["O", 0.3343, 0.313, 0.7555], ["La", 0.8195, 0.9831, 0.6461], ["La", 0.5142, 0.0584, 0.3555], ["La", 0.8936, 0.3972, 0.6346], ["La", 0.9211, 0.824, 0.8565], ["La", 0.4304, 0.54, 0.5167], ["O", 0.398, 0.6002, 0.801], ["O", 0.8512, 0.787, 0.6266], ["O", 0.3001, 0.2468, 0.5596], ["La", 0.9377, 0.1956, 0.5056], ["O", 0.3768, 0.0858, 0.2872], ["O", 0.0498, 0.1727, 0.6015], ["O", 0.4392, 0.9226, 0.8181], ["La", 0.3056, 0.3866, 0.8361], ["Si", 0.4634, 0.3056, 0.7276], ["O", 0.1385, 0.8234, 0.8404], ["O", 0.2127, 0.1675, 0.2223], ["O", 0.4848, 0.9602, 0.6245], ["O", 0.0047, 0.8133, 0.2907], ["La", 0.1749, 0.6842, 0.2735], ["La", 0.648, 0.9542, 0.8643], ["O", 0.6531, 0.3316, 0.3097], ["La", 0.5202, 0.4209, 0.3718], ["O", 0.3579, 0.7143, 0.5437], ["O", 0.0367, 0.4762, 0.2128], ["O", 0.904, 0.875, 0.7612], ["O", 0.8752, 0.8425, 0.4262], ["La", 0.0621, 0.8034, 0.6647], ["O", 0.7768, 0.6167, 0.2325], ["O", 0.4808, 0.4036, 0.4605], ["La", 0.5475, 0.998, 0.7214], ["La", 0.3045, 0.1487, 0.4605], ["O", 0.7735, 0.986, 0.5588], ["O", 0.5088, 0.2132, 0.4077], ["O", 0.9083, 0.5574, 0.3101], ["O", 0.407, 0.5328, 0.6202], ["O", 0.733, 0.0309, 0.3429], ["La", 0.6386, 0.7196, 0.7652], ["La", 0.2392, 0.6946, 0.797], ["O", 0.7234, 0.1581, 0.4777], ["O", 0.6563, 0.5724, 0.5443], ["La", 0.5556, 0.9435, 0.5172], ["O", 0.973, 0.69, 0.4923], ["O", 0.8674, 0.5996, 0.905], ["O", 0.4699, 0.8794, 0.4239], ["O", 0.7994, 0.6097, 0.8001], ["O", 0.788, 0.4594, 0.4017], ["O", 0.6091, 0.4594, 0.7379], ["O", 0.7697, 0.2229, 0.8717], ["La", 0.1622, 0.0673, 0.3225], ["Si", 0.8009, 0.4075, 0.3429], ["La", 0.6413, 0.5442, 0.6291], ["O", 0.8602, 0.569, 0.6949], ["O", 0.0669, 0.0459, 0.5144], ["Si", 0.3527, 0.7365, 0.3934], ["O", 0.6821, 0.7667, 0.8536], ["O", 0.4681, 0.122, 0.518], ["O", 0.1007, 0.6435, 0.6152], ["O", 0.0097, 0.1855, 0.3063], ["O", 0.1708, 0.5051, 0.3127], ["La", 0.3515, 0.7136, 0.6373], ["O", 0.4129, 0.6245, 0.3933], ["La", 0.9164, 0.2478, 0.7624], ["La", 0.1867, 0.3765, 0.2475], ["O", 0.6707, 0.3509, 0.6015], ["La", 0.3102, 0.0465, 0.8161], ["O", 0.4029, 0.3931, 0.2792], ["La", 0.2217, 0.3307, 0.664], ["Si", 0.0504, 0.026, 0.7563], ["O", 0.8722, 0.3099, 0.3411], ["O", 0.593, 0.8128, 0.691], ["Si", 0.7791, 0.5084, 0.7502], ["Si", 0.8881, 0.1677, 0.3489], ["O", 0.7365, 0.6606, 0.3332], ["La", 0.6917, 0.392, 0.8609], ["O", 0.2699, 0.2612, 0.3809], ["La", 0.6829, 0.3414, 0.4934], ["O", 0.0998, 0.4262, 0.8364], ["O", 0.721, 0.0053, 0.7815], ["O", 0.3258, 0.6326, 0.217], ["O", 0.3554, 0.8002, 0.3335], ["O", 0.0843, 0.4128, 0.7012], ["La", 0.4406, 0.1425, 0.6049], ["La", 0.4795, 0.2753, 0.2383], ["O", 0.4564, 0.2967, 0.8603], ["O", 0.1675, 0.0055, 0.6084], ["La", 0.1717, 0.4064, 0.3957], ["O", 0.8904, 0.0246, 0.8944], ["La", 0.8365, 0.8015, 0.5205], ["Si", 0.8524, 0.6713, 0.2918], ["O", 0.9203, 0.3848, 0.5446], ["O", 0.7818, 0.1732, 0.6846], ["O", 0.0228, 0.1272, 0.717], ["O", 0.7897, 0.3786, 0.7749], ["O", 0.1705, 0.4179, 0.4874], ["O", 0.9556, 0.1822, 0.408], ["O", 0.4859, 0.1786, 0.7464], ["Si", 0.1435, 0.1137, 0.5707], ["La", 0.1175, 0.6017, 0.5189], ["O", 0.1931, 0.6582, 0.4181], ["La", 0.6773, 0.8175, 0.3932], ["O", 0.6219, 0.7709, 0.4815], ["O", 0.1718, 0.9961, 0.7338], ["O", 0.1018, 0.0942, 0.8171], ["O", 0.2002, 0.9637, 0.3938], ["O", 0.4351, 0.3093, 0.6652], ["La", 0.0019, 0.737, 0.406], ["O", 0.2845, 0.7952, 0.7175], ["H", 0.8427, 0.6313, 0.2045], ["H", 0.9432, 0.4258, 0.2278], ["H", 0.1533, 0.0825, 0.2028], ["H", 0.421, 0.6748, 0.2304], ["H", 0.9724, 0.096, 0.8757], ["H", 0.8334, 0.2295, 0.8996], ["H", 0.0367, 0.4092, 0.8658], ["H", 0.9623, 0.6174, 0.8994]]}, "definitions": "The barrier for holes is the channel's valence edge less the insulator's, and that for electrons is the insulator's conduction edge less the channel's. By our own rule, the glass's valence edge passes over one filled level for every 20 anions, which in oxides usually puts it 0.2 to 0.7 eV under the highest, and with nitrogen can put it further. Its conduction edge passes over up to as many empty levels that are spread over fewer than ten atoms.", "run_times": ["r²SCAN and HSE06 on the channel in our DFT code, 2 runs (3 to 12 atoms): 22 to 28 s each on 16 vCPUs (AMD EPYC, Intel Xeon).", "melt, quench and vibrations of the glass with PET-MAD, 6 runs (91 atoms): 763 to 1,144 s each on 4 vCPUs (Intel Xeon).", "r²SCAN relaxation of the glass in our DFT code, 6 runs (91 atoms): 180 to 575 s each on 16 vCPUs (AMD EPYC, Intel Xeon).", "levels of the glass in our DFT code, once with HSE06 and twice with dielectric-dependent PBE0, 6 runs (91 atoms): 192 to 446 s each on 16 vCPUs (AMD EPYC, Intel Xeon).", "melt and quench of the film with PET-MAD, 16 runs (116 atoms): 871 to 2,004 s each on 4 vCPUs (AMD EPYC, Intel Xeon).", "relaxation of the sheet on the film with PET-MAD and D3, 16 runs (152 atoms): 375 to 626 s each on 4 vCPUs (AMD EPYC).", "r²SCAN+rVV10 relaxation of the stack in our DFT code, 16 runs (152 atoms): 110 to 312 s each on 16 vCPUs (AMD EPYC, Intel Xeon)."]}